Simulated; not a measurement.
{"formula": "Na2ZnB6O11", "space_group": "C2/c", "property": "orbital make-up of the electronic states", "method": {"name": "r²SCAN, with Löwdin's projections of the states", "program": "our DFT code", "known_error": "In our tests on 61 crystals, our DFT code and VASP agreed within 0.05 eV on a centre and 1 point on a share nine times in ten, but another choice of orbitals often changes a share by 10 to 60% of itself, and typically moves a centre by 0.1 eV, or by 0.3 for an early metal's d and 0.7 for a metal's p."}, "notes": ["Our DFT code projects the states on free atoms' orbitals, made orthogonal by Löwdin's method, and our own script averages over energy, so counts and shares are approximate.", "A shell's centre is the mean energy of the middle 80% of its filled states, over all its element's atoms, and its marks are the means around their 10% and 90% points. Its count includes its share of the bonds, so a formally empty shell has one too.", "What a shell has below the lowest energy that is counted, as in the 2s bands of N, O and F, is left out, so its count can be short.", "In our tests against measurement (in arXiv:1505.05245 and arXiv:2007.11150), r²SCAN put the d states of Zn and Cd 1.6 to 3.2 eV too high.", "Energies are from the valence-band top, and states are counted down to −12 eV, or −17 for Zn 3d. A shell may have gaps between its marks, so its centre is a mean and needn't be a level. Weight in a distant band can pull a mark far out, and the centre too.", "The shares of the highest filled and the lowest empty state are means over any states that are degenerate with them. Those within 0.3 eV can differ, since a flatter band nearby can outweigh that state.", "The remaining notes are on the crystal's structure and ground state.", "The gap in r²SCAN is typically 20 to 30% too narrow, by our tests."], "caution": "Some of these results are doubtful; see the notes after them.", "values": {"filled_shells": {"Zn 3d": {"electrons_per_atom": 9.9, "centre_eV": -3.94, "lower_mark_eV": -5.1, "upper_mark_eV": -1.7}, "B 2p": {"electrons_per_atom": 1.1, "centre_eV": -5.05, "lower_mark_eV": -7.4, "upper_mark_eV": -2.2}, "O 2p": {"electrons_per_atom": 5.0, "centre_eV": -3.02, "lower_mark_eV": -7.2, "upper_mark_eV": -0.6}}, "shares_within_0.3_eV_of_the_valence_band_top_percent": {"O 2p": 88, "Zn 3d": 9, "B 2p": 1, "the rest": 2}, "shares_within_0.3_eV_of_the_conduction_band_bottom_percent": {"O 2p": 6, "B 2p": 2, "Zn 3d": 1, "the rest": 91}, "shares_of_the_highest_filled_state_percent": {"O 2p": 89, "Zn 3d": 8, "B 2p": 1, "the rest": 2}, "shares_of_the_lowest_empty_state_percent": {"O 2p": 5, "B 2p": 1, "Zn 3d": 1, "the rest": 93}}, "structure": {"cell": {"a": 10.679, "b": 7.397, "c": 11.443, "beta": 111.96}, "sites": [["Na", "8f", 0.1441, 0.0874, 0.0352], ["Zn", "4e", 0, 0.3663, 0.25], ["B", "8f", 0.0931, 0.2981, 0.5118], ["B", "8f", 0.1188, 0.2937, 0.7361], ["B", "8f", 0.2356, 0.476, 0.1517], ["O", "4e", 0, 0.6274, 0.25], ["O", "8f", 0.022, 0.2351, 0.3962], ["O", "8f", 0.084, 0.2078, 0.6131], ["O", "8f", 0.1772, 0.4493, 0.5315], ["O", "8f", 0.1863, 0.1711, 0.8413], ["O", "8f", 0.2095, 0.453, 0.7496]], "relaxed_in": "r²SCAN", "starting_structure": "a calculated one from the Materials Project"}, "ground_state": {"method": "r²SCAN", "program": "our DFT code", "energy_above_hull_meV_per_atom": 8, "magnetic_order": "none"}, "notes_on_the_results": {"notes": ["The rest of the states lies in shells that aren't named, such as most elements' outer s, or in no orbital, as between the atoms. At the conduction-band bottom it is so large that the named shells are a poor description. Most metals' empty p shells aren't projected on, so their neighbours' counts and shares take in part of that weight.", "The remaining notes are on the crystal's structure and ground state.", "The crystal's relaxation began in space group Cc with 40 atoms in the primitive cell, and ended within 0.03 Å of the higher symmetry of space group C2/c."]}, "run_times": {"this_property": ["Our DFT code, r²SCAN single point with density of states (40 atoms, 5×5×5 k-mesh, 10×10×10 k-mesh for the density of states): 3.9 min on 16 vCPUs (AMD EPYC)."]}}